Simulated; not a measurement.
{"formula": "Ba3Lu2O7", "space_group": "I4/mmm", "property": "relaxed structure and formation energy", "method": {"name": "r²SCAN", "program": "dft", "known_error": "On oxides and halides in our tests, it missed measured formation enthalpies by 0.07 eV per atom and volumes by 1% on average. Its competing phases and elements may have used one too. Put on one zero, their energies agreed within 0.13 meV per atom in nine of ten, but about one magnetic run in fifty ended in another state."}, "notes": ["A learned potential took the relaxation's first steps, and DFT finished it. No distortion of lower symmetry was looked for, except any that an order of spins or orbitals brings, so the crystal may be unstable against one.", "The hull is built from a list of measured and predicted phases of these elements, in the same method. Most of those were relaxed by a learned potential and then loosely by DFT, which in a few left the potential's cell as it was.", "The states at the Fermi level are averaged over about 0.1 eV.", "A label such as Ba1 counts that element's sites, in the structure's order.", "The formation energy is relative to bcc Ba, hcp Lu (ferromagnetic in r²SCAN, unlike the real metal; the moments lower that metal by about 25 meV per Lu atom) and O₂ molecules.", "Our list of phases has no other structure of this formula, so none was compared.", "r²SCAN can give a metal moments that are too large, or that the real one lacks, and can choose the wrong order."], "caution": "Some of these results are doubtful; see the notes after them.", "values": {"formation_energy_eV_per_atom": -3.005, "energy_above_hull_meV_per_atom": 71, "cohesive_energy_eV_per_atom": 5.89, "band_gap_eV": 0.0, "states_at_fermi_level_per_eV_per_atom": 0.33, "unenhanced_sommerfeld_coefficient_mJ_per_K2_per_mol_of_atoms": 0.78, "density_g_per_cm3": 7.24, "volume_Å3_per_atom": 16.69, "magnetic_order": "ferromagnetic", "kind_of_order_is_decided_in_this_method": false, "net_moment_μB_per_formula_unit": 1.99, "dimensions_of_bonding": 3, "is_polar": false, "nearest_neighbours_Å": {"Lu–O": 2.14, "Ba–O": 2.59}, "neighbours": {"Ba1": "12 O (8 at 3.02 and 4 at 3.03 Å) [BaO₁₂ cuboctahedron]", "Ba2": "9 O (1 at 2.59, 4 at 2.86 and 4 at 3.04 Å)", "Lu": "6 O (5 at 2.14 and 1 at 2.16 Å) [LuO₆ octahedron]", "O1": "2 Lu at 2.14 Å (180° apart) and 4 Ba at 3.03 Å", "O2": "1 Lu at 2.16 Å and 5 Ba (1 at 2.59 and 4 at 3.04 Å)", "O3": "2 Lu at 2.14 Å (179° apart) and 4 Ba (2 at 2.86 and 2 at 3.02 Å)"}, "shortest_distances_of_other_pairs_Å": {"Ba–Lu": 3.57}, "lowest_mixture_of_other_formulas": [{"formula": "Ba3Lu4O9", "space_group": "R3", "share_of_atoms": 0.667, "formation_energy_eV_per_atom": -3.486, "structure_is_from": "the Materials Project"}, {"formula": "BaO2", "space_group": "I4/mmm", "share_of_atoms": 0.25, "formation_energy_eV_per_atom": -2.087, "structure_is_from": "the Materials Project"}, {"formula": "BaO", "space_group": "Fm-3m", "share_of_atoms": 0.083, "formation_energy_eV_per_atom": -2.759, "structure_is_from": "the Materials Project"}], "energy_above_that_mixture_meV_per_atom": 71}, "structure": {"cell": {"a": 4.283, "c": 21.842}, "sites": [["Ba", "2a", 0, 0, 0], ["Ba", "4e", 0, 0, 0.1843], ["Lu", "4e", 0, 0, 0.4019], ["O", "2b", 0, 0, 0.5], ["O", "4e", 0, 0, 0.3031], ["O", "8g", 0, 0.5, 0.0976]], "relaxed_in": "r²SCAN", "before_relaxation": {"source": "a calculated one from the Alexandria database", "space_group": "I4/mmm", "cell": {"a": 4.348, "c": 22.2}, "sites": [["Ba", "2a", 0, 0, 0], ["Ba", "4e", 0, 0, 0.1837], ["Lu", "4e", 0, 0, 0.402], ["O", "2b", 0, 0, 0.5], ["O", "4e", 0, 0, 0.3022], ["O", "8g", 0, 0.5, 0.0979]]}}, "notes_on_the_results": {"notes": ["Through its 12 O, Ba1 shares faces with 6 Ba and 8 Lu, and corners with 12 Ba. Through its 9 O, Ba2 shares faces with 5 Ba and 4 Lu, edges with 4 Ba, and corners with 8 Ba and 1 Lu. Through its 6 O, Lu shares faces with 8 Ba, and corners with 1 Ba and 5 Lu (Lu–O–Lu 179 to 180°).", "The magnetic order is undecided, since the lowest states are too close to rank with confidence.", "Its largest moments lie on anions, and r²SCAN could have missed a gap that needs a distortion, or an order of the orbitals or charges.", "The crystal's carriers and moments are those of holes in its anions' p bands. A functional without exact exchange spreads such holes too far, and so can a hybrid on the same symmetric structure. A real crystal would probably trap them, on single anions or in bonds between two, and not be a magnetic metal."]}, "run_times": {"relaxation_and_ground_state": ["The learned potential PET-MAD, first guess at the structure, which DFT may not use (12 atoms): 17 s on 4 vCPUs (AMD EPYC).", "r²SCAN single point, 13 runs: from 8 s (12 atoms, 100 k-points, light settings) to 33 s (12 atoms, 64 k-points, spin-polarised, light settings) on 4 vCPUs (AMD EPYC), summing to 3.7 min.", "r²SCAN single point, 6 runs (spin-polarised): from 9 s (24 atoms, 64 k-points, light settings) to 18 s (24 atoms, 256 k-points) on 16 vCPUs (AMD EPYC), summing to 79 s.", "r²SCAN relaxation (12 atoms, 243 k-points, spin-polarised, 6 steps): 14 s on 16 vCPUs (AMD EPYC).", "r²SCAN single point with band energies, 3 runs (12 atoms, 512 k-points, spin-polarised): from 14 s (bands at 12 k-points) to 17 s (bands at 6 k-points) on 16 vCPUs, summing to 46 s.", "Together these used 53 vCPU-minutes."]}}